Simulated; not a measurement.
{"formula": "CrSbO4", "space_group": "I-4m2", "property": "orbital make-up of the electronic states", "method": {"name": "r²SCAN+U (U = 1 eV on Cr), with Löwdin's projections of the states", "program": "our DFT code", "known_error": "In our tests on eleven compounds of Cr to Ni, VASP's U, which acts on other orbitals than our DFT code's, gave the d states 1 to 9 points more of the valence edge, in one made the lowest empty state another band's, and moved the d states' centre up by up to 0.4 eV and the anion's p down by up to 0.6 in the five where those were compared, while another choice of orbitals often changes a share by 10 to 60% of itself."}, "notes": ["Our DFT code projects the states on free atoms' orbitals, made orthogonal by Löwdin's method, and our own script averages over energy, so counts and shares are approximate.", "A shell's centre is the mean energy of the middle 80% of its filled states, over all its element's atoms, and its marks are the means around their 10% and 90% points. Its count includes its share of the bonds, so a formally empty shell has one too.", "What a shell has below the lowest energy that is counted, as in the 2s bands of N, O and F, is left out, so its count can be short.", "Energies are from the valence-band top, and states are counted down to −12 eV, or −17 for Sb 5s. A shell may have gaps between its marks, so its centre is a mean and needn't be a level. Weight in a distant band can pull a mark far out, and the centre too.", "The U lowers the filled states of the shell that it acts on and raises the empty ones, so these figures depend on its size.", "The shares of the highest filled and the lowest empty state are means over any states that are degenerate with them. Those within 0.3 eV can differ, since a flatter band nearby can outweigh that state.", "The rest of the states lies in shells that aren't named, such as most elements' outer s, or in no orbital, as between the atoms. Most metals' empty p shells aren't projected on, so their neighbours' counts and shares take in part of that weight.", "These states are calculated without spin–orbit coupling, which would split Sb 5p.", "The remaining notes are on the crystal's structure and ground state.", "In our tests on oxides, the gap in r²SCAN with a U missed measured ones by 0.5 eV on average, and was about as often too wide as too narrow.", "r²SCAN+U can choose the wrong magnetic order, or give one to a crystal that really has none."], "structure": {"cell": {"a": 3.913, "c": 9.465}, "sites": [["Cr", "2a", 0, 0, 0], ["Sb", "2c", 0, 0.5, 0.25], ["O", "4e", 0, 0, 0.2099], ["O", "4f", 0, 0.5, 0.0434]], "relaxed_in": "r²SCAN+U (U = 1 eV on Cr)", "starting_structure": "a calculated one from the Materials Project"}, "values": {"filled_shells": {"Cr 3d": {"electrons_per_atom": 4.0, "centre_eV": -2.55, "lower_mark_eV": -5.5, "upper_mark_eV": -0.5}, "Sb 5s": {"electrons_per_atom": 0.7, "centre_eV": -9.19, "lower_mark_eV": -11.0, "upper_mark_eV": -4.5}, "Sb 5p": {"electrons_per_atom": 1.0, "centre_eV": -6.22, "lower_mark_eV": -8.6, "upper_mark_eV": -3.5}, "O 2p": {"electrons_per_atom": 5.0, "centre_eV": -3.98, "lower_mark_eV": -7.1, "upper_mark_eV": -1.8}}, "shares_within_0.3_eV_of_the_valence_band_top_percent": {"Cr 3d": 54, "O 2p": 40, "Sb 5p": 2, "the rest": 5}, "shares_within_0.3_eV_of_the_conduction_band_bottom_percent": {"Cr 3d": 31, "Sb 5s": 26, "O 2p": 23, "the rest": 19}, "shares_of_the_highest_filled_state_percent": {"Cr 3d": 53, "O 2p": 38, "Sb 5p": 3, "the rest": 6}, "shares_of_the_lowest_empty_state_percent": {"Cr 3d": 42, "Sb 5s": 22, "O 2p": 17, "the rest": 18}}, "ground_state": {"method": "r²SCAN+U", "program": "our DFT code", "energy_above_hull_meV_per_atom": 104, "magnetic_order": "antiferromagnetic"}, "notes_on_the_results": {"notes": ["The remaining notes are on the crystal's structure and ground state.", "The crystal lies 104 meV per atom above another structure of this formula, one built by analogy with a form of VSbO₄, in space group I4_1md."]}, "run_times": {"this_property": ["Our DFT code, r²SCAN+U single point with density of states (12 atoms, 147 k-points, 1,176-point k-mesh for the density of states, spin-polarised): 22 s on 16 vCPUs (AMD EPYC)."]}}